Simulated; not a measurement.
{"formula": "ZrNi2P2", "space_group": "I4/mmm", "property": "electron–phonon coupling and superconductivity", "method": {"name": "An attempt at harmonic phonons and their coupling to the electrons by linear response in r²SCAN, without spin–orbit coupling, and then at the isotropic Eliashberg equations, with an assumed μ* of 0.13, the conventional value (arXiv:cond-mat/9604124), which we take at the phonons' root mean square energy", "program": "dft"}, "notes": ["The DFT code relaxed the crystal again in r²SCAN, where its volume is the same. Linear response gave its harmonic phonons and their coupling to the electrons, on a mesh that stands for a supercell 11 Å wide. The electrons' smearing of 0.4 eV, with which the phonons were calculated, can hide a weak charge-density wave. For the sums over the Fermi surface, the phonons and their coupling were interpolated onto a much denser mesh.", "In our test, V and two compounds of Ni got three to five times their measured transitions, and other crystals that are rich in V, Cr or Ni may too.", "The remaining notes are on the crystal's structure and ground state.", "A real form can lie above another if it is made at high pressure or temperature. DFT can also misrank two forms, as r²SCAN puts rutile above anatase, and hcp Co above bcc."], "caution": "Some of these results are doubtful; see the notes after them.", "values": {"electron_phonon_coupling_lambda": null, "superconducting_temperature_K": null}, "structure": {"cell": {"a": 3.695, "c": 9.447}, "sites": [["Zr", "2a", 0, 0, 0], ["Ni", "4d", 0, 0.5, 0.25], ["P", "4e", 0, 0, 0.3813]], "relaxed_in": "r²SCAN", "starting_structure": "a calculated one from the Materials Project"}, "ground_state": {"method": "r²SCAN", "program": "dft", "energy_above_hull_meV_per_atom": 101, "magnetic_order": "none"}, "notes_on_the_results": {"notes": ["No value is given. Its Fermi surface has features that are too fine for the mesh. There were 3 runs, in which the phonons' mesh, the k-points and the Fermi surface's mesh stood for supercells of the following widths. At 11, 33 and 81 Å, the Fermi surface wasn't well resolved, and λ was 0.89. At 11, 33 and 111 Å, the same happened. At 11, 33 and 148 Å, the same happened. No larger mesh was tried, by our limits on a calculation's memory and time.", "The run's numbers follow all the same. They may be far off.", "Coupling: λ = 0.89, with 0.36 states per eV per atom at r²SCAN's Fermi level. The phonons that couple have a logarithmic mean of 13.1 meV and a root mean square of 19.1 meV, so λ⟨ω²⟩ = 324 meV². That product goes inversely as the mass of the atoms that move, so it weighs light atoms most, and compares the strength of scattering only between crystals of like masses. The highest phonon is 55.3 meV.", "Phonons under 11.7 meV give half of λ. By wavevector, the 32% of the zone that couples most strongly gives half. The three lowest of the 15 branches give 69%. By the atoms that move, Zr gives 0.32, Ni gives 0.41 and P gives 0.16.", "Transition: the isotropic Eliashberg equations give 6.9 K with an assumed repulsion of μ* = 0.13 at the phonons' root mean square energy, 8.5 K with 0.10 and 5.4 K with 0.16. McMillan's formula gives 7.3 K, and Allen and Dynes's 7.7 K.", "The anisotropic equations, which let the gap vary over the Fermi surface as it can in a clean crystal, and follow the density of states away from the Fermi level, give 7.5 K. At a quarter of that temperature, the middle 90% of the states at the Fermi level have gaps of 0.76 to 1.38 meV, a spread of 53% of their mean.", "The coupling makes the electrons 1 + λ = 1.89 times as heavy, and with that their heat capacity over the temperature is γ = 8.11 mJ/(mol K²) per formula unit. The bands alone give a plasma energy of E = 3.9 eV and a Fermi speed of v = 0.45 × 10⁶ m/s, in the mean over directions. Without defects, the London penetration depth is then ħc√(1 + λ)/E = 70 nm. Mitrović's fit gives a superconducting gap of Δ = 1.11 meV for the isotropic transition, and so a coherence length of ħv/(πΔ(1 + λ)) = 45.2 nm.", "With an eighth of the points on the mesh for the Fermi surface, λ comes out within 1%, and the transition within 0.1 K. The density of states on the mesh for the Fermi surface is 13% above the converged one, so λ is probably about as much too high. The figure that is given for the states at the Fermi level is the converged one, and not the mesh's. These numbers are from the run at 11, 33 and 148 Å. The phonons were calculated directly at none of the wavevectors that would double the primitive cell, so an instability there could be missed.", "The remaining notes are on the crystal's structure and ground state.", "Another structure of this formula, one from Alexandria in space group P-3m1, lies 92 meV per atom below the crystal."], "on_the_method": {"known_error": "In our tests on 39 superconductors it gave 0.3 to 5.5 times the measured transition temperature, and typically 1.3 times, on 20 its λ was typically 1.5 times the value inferred from experiment, and a few metals that hardly superconduct, or don't, got transitions of up to 12 K. Those runs had passed the checks that this one failed."}}, "run_times": {"this_property": ["r²SCAN single point, 2 runs (5 atoms): 6 s (147 k-points) and 8 s (1,600 k-points) on 4 vCPUs (AMD EPYC).", "r²SCAN relaxation (5 atoms, 576 k-points, 2 steps): 8 s on 4 vCPUs (Intel Xeon).", "r²SCAN DFPT electron–phonon coupling with its ground state, Boltzmann resistivity and Eliashberg equations, 3 runs (5 atoms, 9×9×9 k-mesh, 3×3×3 q-mesh): from 19 min (30×30×30 fine k- and q-mesh) to 28 min (40×40×40 fine k- and q-mesh) on 60 vCPUs (Intel Xeon), summing to 69 min.", "Together these used 69 vCPU-hours."]}}